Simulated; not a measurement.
{"material": "amorphous Si₀.₈Mg₀.₂O₁.₈ on 4H-SiC", "family": "amorphous insulators on GaN and silicon carbide", "design": {"channel": "4H-SiC", "host": "Si", "guest": "Mg", "share": 0.2, "nitrogen": 0}, "what": "one cell of amorphous Si₀.₈Mg₀.₂O₁.₈", "formula": "Mg8O72Si32", "method": "Quenched from the melt with the learned potential PET-MAD, which also gave the vibrations, and relaxed with its cell in r²SCAN (our DFT code). The gap with vibrations is from one snapshot, so its difference from the gap at rest is noisy. A gap is at Γ. It passes over one filled level for every 20 anions, and up to as many empty ones that are spread over fewer than ten atoms. The optical permittivity is from r²SCAN in VASP.", "check_against_measurements": {"summary": "Barriers for holes were compared with 18 photoemission values from three groups, mostly of simple oxides on GaN. A change of insulator within one group's values was 0.63 eV off, against 1.03 eV for predicting no change, but among the metal oxides alone it was hardly better than predicting no change. Barriers for electrons failed the same check (1.6 eV off, no better than no change), and oxynitrides, the interface's own dipole and the other properties are unchecked.", "properties": {"barrier for holes": {"bar": "missed, with an error in a change of 0.63 eV, where 0.5 was allowed and predicting no change gives 1.03", "least_change_taken_as_resolved": "0.65 eV"}}, "failed": {"barrier for electrons": "an error in a change of 1.63 eV, against a bar of 0.50 and 1.60 for predicting no change"}}, "known_limit": "Against 12 measured cases on GaN and SiC, ten of this method's conduction edges were within about 0.8 eV, as often high as low. MgO's was about 3 eV too low, and that of an oxide of Al and Ti 1.5 eV too high. So a change in the barrier for electrons between insulators was no better than predicting none.", "caveats": ["By our own rule, a cell is partly crystallised if its cations' strongest Bragg peak is over half a perfect crystal's. Glassy ones have 0.15 to 0.4 of it, and some lie between.", "The hybrid's gaps of these glasses can miss those of real films by about 2 eV either way. Silica's is 9.9 eV against a measured 8.9 (Afanas'ev and Stesmans, 2000), and MgO's barriers on GaN are 2.3 eV for holes and 0.1 for electrons, against a measured 1.2 and 2.8 (Supardan and colleagues, 2019)."], "quench_ps": 13.8, "partly_crystallised": false, "density_g_cm3": 2.093, "optical_permittivity_zz": 2.063, "gap_ev": {"r2scan": 5.092, "hse06": 6.123, "dielectric_dependent_pbe0": 9.221, "dielectric_dependent_pbe0_with_vibrations": 8.743}, "cations": {"Mg": {"anions_around": 4.375, "median_bond_angstrom": 2.009}, "Si": {"anions_around": 4.031, "median_bond_angstrom": 1.627}}, "largest_force_left_ev_angstrom": 0.024, "structure_from_learned_potential": {"lattice_angstrom": [[12.14, 0.0, 0.0], [0.0, 12.14, 0.0], [0.0, 0.0, 12.14]], "sites_fractional": [["O", 0.8828, 0.3228, 0.7756], ["O", 0.4183, 0.8862, 0.9918], ["O", 0.4368, 0.4498, 0.8484], ["Si", 0.8251, 0.9742, 0.3526], ["Si", 0.3697, 0.5451, 0.9196], ["O", 0.9053, 0.4687, 0.9387], ["O", 0.0005, 0.2045, 0.1638], ["Si", 0.393, 0.8056, 0.2824], ["Si", 0.8594, 0.4518, 0.0627], ["O", 0.2285, 0.2563, 0.2953], ["Mg", 0.7296, 0.8387, 0.5426], ["O", 0.3553, 0.9085, 0.2047], ["O", 0.0691, 0.4482, 0.8071], ["Si", 0.5332, 0.1419, 0.4215], ["Si", 0.5107, 0.9837, 0.6052], ["Si", 0.6609, 0.8774, 0.778], ["Si", 0.8397, 0.6992, 0.775], ["O", 0.7044, 0.2261, 0.6866], ["Si", 0.6487, 0.5368, 0.8083], ["O", 0.7272, 0.2228, 0.9025], ["O", 0.2984, 0.2918, 0.7962], ["O", 0.5109, 0.2879, 0.7418], ["Si", 0.0313, 0.6718, 0.634], ["Si", 0.2051, 0.6485, 0.4877], ["O", 0.1262, 0.6045, 0.1891], ["O", 0.8873, 0.103, 0.0488], ["O", 0.4073, 0.6756, 0.9108], ["Mg", 0.8542, 0.786, 0.2099], ["O", 0.5604, 0.8071, 0.8334], ["O", 0.451, 0.2525, 0.9566], ["O", 0.5567, 0.5821, 0.1515], ["O", 0.105, 0.5865, 0.5531], ["O", 0.6703, 0.6907, 0.5311], ["O", 0.4633, 0.7122, 0.5855], ["O", 0.9118, 0.0668, 0.2953], ["Si", 0.3642, 0.2151, 0.0586], ["Si", 0.6235, 0.5143, 0.0545], ["O", 0.5949, 0.5563, 0.9313], ["O", 0.7182, 0.7244, 0.1976], ["O", 0.0891, 0.6227, 0.9499], ["O", 0.5714, 0.758, 0.0434], ["Si", 0.7507, 0.2936, 0.7921], ["O", 0.1466, 0.7101, 0.381], ["O", 0.911, 0.6339, 0.6828], ["O", 0.4096, 0.2816, 0.1738], ["O", 0.5151, 0.7636, 0.2612], ["Si", 0.4875, 0.7791, 0.9432], ["Si", 0.4274, 0.9614, 0.1036], ["O", 0.2385, 0.2361, 0.0449], ["O", 0.3777, 0.8289, 0.4119], ["Si", 0.3902, 0.4749, 0.4659], ["O", 0.9536, 0.4818, 0.1509], ["O", 0.3385, 0.4099, 0.5658], ["O", 0.0084, 0.7784, 0.564], ["O", 0.3887, 0.0848, 0.0776], ["Mg", 0.6187, 0.2572, 0.0197], ["Si", 0.3752, 0.7996, 0.5434], ["O", 0.7683, 0.9788, 0.4699], ["Mg", 0.1594, 0.1919, 0.172], ["O", 0.9483, 0.6921, 0.0879], ["O", 0.5475, 0.9676, 0.1595], ["Si", 0.6391, 0.0533, 0.2052], ["O", 0.2547, 0.7455, 0.5653], ["O", 0.5246, 0.0198, 0.4773], ["O", 0.0, 0.2778, 0.9485], ["O", 0.3978, 0.9128, 0.6116], ["O", 0.1077, 0.664, 0.745], ["O", 0.9194, 0.7452, 0.8738], ["O", 0.8891, 0.8581, 0.3486], ["O", 0.5116, 0.5288, 0.4911], ["Si", 0.9672, 0.3779, 0.8625], ["Si", 0.355, 0.2784, 0.3038], ["Si", 0.992, 0.6033, 0.1857], ["Si", 0.5748, 0.2098, 0.6555], ["O", 0.0772, 0.8387, 0.9965], ["O", 0.6663, 0.1262, 0.097], ["Mg", 0.4397, 0.4508, 0.1615], ["Si", 0.5654, 0.6252, 0.5727], ["O", 0.7039, 0.9702, 0.8563], ["Mg", 0.7469, 0.0725, 0.9627], ["O", 0.8331, 0.3211, 0.0802], ["Si", 0.9304, 0.2331, 0.0533], ["O", 0.094, 0.0284, 0.1404], ["O", 0.3122, 0.706, 0.2408], ["O", 0.3529, 0.5067, 0.042], ["Mg", 0.2722, 0.4134, 0.7045], ["Si", 0.4192, 0.3152, 0.8357], ["O", 0.6884, 0.4104, 0.8052], ["Si", 0.1278, 0.5693, 0.8353], ["O", 0.6154, 0.9094, 0.6504], ["O", 0.7537, 0.5264, 0.0773], ["O", 0.1271, 0.822, 0.207], ["O", 0.5829, 0.5708, 0.698], ["O", 0.5798, 0.394, 0.0808], ["O", 0.7563, 0.6124, 0.824], ["O", 0.2574, 0.5383, 0.8337], ["Si", 0.007, 0.726, 0.9707], ["O", 0.607, 0.1323, 0.3102], ["O", 0.9359, 0.9198, 0.139], ["O", 0.3009, 0.574, 0.4364], ["Si", 0.0676, 0.8972, 0.1163], ["Si", 0.9566, 0.0621, 0.1688], ["Mg", 0.9867, 0.7561, 0.4106], ["O", 0.5166, 0.0913, 0.6817], ["O", 0.5697, 0.225, 0.5216], ["O", 0.4158, 0.1865, 0.3781], ["Si", 0.5955, 0.7141, 0.1675], ["O", 0.7359, 0.9726, 0.2481], ["O", 0.7671, 0.8031, 0.7277], ["O", 0.3977, 0.4051, 0.3437], ["O", 0.9409, 0.6572, 0.2919], ["Si", 0.1817, 0.7079, 0.2501]]}, "structure_after_r2scan": {"lattice_angstrom": [[12.752, -0.201, -0.038], [-0.201, 12.195, -0.092], [-0.038, -0.092, 11.456]], "sites_fractional": [["O", 0.8861, 0.3221, 0.7673], ["O", 0.4338, 0.875, 0.9802], ["O", 0.4176, 0.4463, 0.8347], ["Si", 0.8186, 0.9886, 0.3639], ["Si", 0.3672, 0.5416, 0.9194], ["O", 0.9029, 0.4661, 0.9437], ["O", 0.0058, 0.2069, 0.1755], ["Si", 0.391, 0.8003, 0.281], ["Si", 0.8575, 0.4522, 0.0749], ["O", 0.2293, 0.2489, 0.2953], ["Mg", 0.7245, 0.8425, 0.5225], ["O", 0.3719, 0.9091, 0.2043], ["O", 0.0663, 0.4468, 0.8126], ["Si", 0.5235, 0.1386, 0.4151], ["Si", 0.5152, 0.981, 0.609], ["Si", 0.6681, 0.8709, 0.7704], ["Si", 0.8398, 0.7019, 0.7615], ["O", 0.7073, 0.2255, 0.6757], ["Si", 0.6582, 0.5348, 0.7972], ["O", 0.7329, 0.2316, 0.9003], ["O", 0.3092, 0.273, 0.776], ["O", 0.5226, 0.2923, 0.7407], ["Si", 0.0342, 0.6757, 0.6351], ["Si", 0.2059, 0.6534, 0.4923], ["O", 0.1124, 0.6195, 0.1943], ["O", 0.886, 0.1071, 0.0575], ["O", 0.4156, 0.6662, 0.8992], ["Mg", 0.8431, 0.7888, 0.2234], ["O", 0.5749, 0.7935, 0.8256], ["O", 0.4507, 0.25, 0.9489], ["O", 0.567, 0.5708, 0.1591], ["O", 0.103, 0.5925, 0.5494], ["O", 0.6537, 0.6986, 0.5124], ["O", 0.4628, 0.7094, 0.5993], ["O", 0.915, 0.0701, 0.312], ["Si", 0.3692, 0.1992, 0.0509], ["Si", 0.6282, 0.5019, 0.0569], ["O", 0.6009, 0.5385, 0.9247], ["O", 0.7068, 0.7339, 0.217], ["O", 0.0772, 0.623, 0.9611], ["O", 0.5736, 0.7428, 0.0423], ["Si", 0.7588, 0.2977, 0.7822], ["O", 0.1531, 0.7291, 0.3905], ["O", 0.9124, 0.6379, 0.668], ["O", 0.4051, 0.2745, 0.1694], ["O", 0.5013, 0.7462, 0.2612], ["Si", 0.4976, 0.7672, 0.935], ["Si", 0.4436, 0.9537, 0.0965], ["O", 0.2483, 0.202, 0.0326], ["O", 0.3771, 0.8218, 0.4188], ["Si", 0.3782, 0.4836, 0.461], ["O", 0.9425, 0.4956, 0.1705], ["O", 0.3314, 0.4209, 0.568], ["O", 0.0277, 0.792, 0.5794], ["O", 0.4133, 0.0769, 0.0674], ["Mg", 0.6101, 0.2481, 0.0074], ["Si", 0.3788, 0.7947, 0.558], ["O", 0.7542, 0.0012, 0.4797], ["Mg", 0.1592, 0.1885, 0.1632], ["O", 0.9384, 0.6985, 0.0913], ["O", 0.56, 0.9541, 0.1528], ["Si", 0.641, 0.0506, 0.1982], ["O", 0.2638, 0.7387, 0.5844], ["O", 0.5147, 0.0177, 0.4736], ["O", 0.9963, 0.2806, 0.954], ["O", 0.4074, 0.9093, 0.6282], ["O", 0.1036, 0.6619, 0.7535], ["O", 0.918, 0.7471, 0.8662], ["O", 0.8667, 0.8661, 0.3761], ["O", 0.496, 0.5387, 0.4763], ["Si", 0.9645, 0.3782, 0.8639], ["Si", 0.3499, 0.2736, 0.3031], ["Si", 0.9849, 0.6185, 0.1975], ["Si", 0.5818, 0.2092, 0.654], ["O", 0.0677, 0.8414, 0.9931], ["O", 0.6646, 0.1232, 0.0854], ["Mg", 0.4485, 0.441, 0.166], ["Si", 0.5584, 0.6293, 0.5639], ["O", 0.7109, 0.964, 0.8549], ["Mg", 0.7542, 0.0788, 0.9556], ["O", 0.8417, 0.3217, 0.0994], ["Si", 0.9314, 0.2369, 0.0662], ["O", 0.0856, 0.034, 0.1401], ["O", 0.2993, 0.7161, 0.2285], ["O", 0.3623, 0.5049, 0.0496], ["Mg", 0.2718, 0.4091, 0.7145], ["Si", 0.4205, 0.3099, 0.8229], ["O", 0.7059, 0.4152, 0.7841], ["Si", 0.1243, 0.5674, 0.8453], ["O", 0.6167, 0.9073, 0.6426], ["O", 0.7522, 0.5171, 0.0828], ["O", 0.1242, 0.8364, 0.2132], ["O", 0.5888, 0.5654, 0.686], ["O", 0.5822, 0.3826, 0.0837], ["O", 0.7572, 0.6184, 0.8171], ["O", 0.2475, 0.537, 0.8477], ["Si", 0.9998, 0.7267, 0.9692], ["O", 0.5952, 0.1294, 0.3004], ["O", 0.9358, 0.9212, 0.1513], ["O", 0.2907, 0.5776, 0.4289], ["Si", 0.0596, 0.9026, 0.1183], ["Si", 0.9573, 0.0653, 0.1782], ["Mg", 0.9945, 0.7912, 0.4196], ["O", 0.5301, 0.09, 0.6897], ["O", 0.5666, 0.2247, 0.5151], ["O", 0.4109, 0.1836, 0.3773], ["Si", 0.5931, 0.7056, 0.1755], ["O", 0.7419, 0.9872, 0.2456], ["O", 0.7697, 0.8028, 0.7117], ["O", 0.3883, 0.404, 0.3389], ["O", 0.9415, 0.6807, 0.3077], ["Si", 0.1771, 0.7222, 0.2514]]}, "run_times": ["r²SCAN and HSE06 on the channel's crystal in our DFT code (8 atoms): 8 s on 16 vCPUs (Intel Xeon).", "melt, quench and vibrations of the glass with PET-MAD, 6 runs (112 atoms): 4,597 to 8,632 s each on 4 vCPUs (AMD EPYC).", "r²SCAN relaxation of the glass in our DFT code, 6 runs (112 atoms): 106 to 1,488 s each on 16 vCPUs (AMD EPYC, Intel Xeon).", "levels of the glass in our DFT code, once with HSE06 and twice with dielectric-dependent PBE0, 6 runs (112 atoms): 199 to 477 s each on 16 vCPUs (AMD EPYC, Intel Xeon).", "melt and quench of the insulator on the channel with PET-MAD, 10 runs (292 atoms): 1,307 to 2,851 s each on 16 vCPUs (AMD EPYC).", "r²SCAN relaxation of the stack in our DFT code, 10 runs (388 atoms): 196 to 830 s each on 16 vCPUs (AMD EPYC, Intel Xeon)."]}